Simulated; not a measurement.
{"formula": "Hf3TiN4", "space_group": "Pm-3m", "property": "dilute substitutional solute", "of": {"solute": "Ca"}, "method": {"name": "r²SCAN supercell, relaxed in a fixed cell and corrected for its strain", "program": "dft", "known_error": "In pure non-magnetic metals, plain r²SCAN missed 22 measured heats of solution by 0.13 eV on average and up to 0.5, 32 changes of volume by 0.6 Å³ and up to 3.8, with transition metals' the worst, and 18 bindings with a vacancy by 0.07 eV and up to 0.2, and all three heats at saturation were 0.3 to 0.7 eV too high; no compound was checked; no magnet was checked in this functional."}, "notes": ["Those differ slightly, which adds to the error of any difference between the runs, and can by itself fail a check.", "One atom of Ca took the place of one of Ti or Hf or N in an antiferromagnetic supercell of 96 atoms that repeats every 10.0 Å, and the atoms were relaxed in the fixed cell. Each of five unlike sites was calculated.", "No site between the atoms was calculated. Each relaxation kept its starting symmetry, so a lower form with less would have been missed. Zero-point motion and the entropy of vibrations are left out.", "An element's sites are numbered in the order in which the structure lists them.", "The values leave out spin–orbit coupling."], "caution": "The crystal's structure or ground state is in some doubt; see the notes after the results.", "structure": {"cell": {"a": 4.469}, "sites": [["Hf", "3c", 0, 0.5, 0.5], ["Ti", "1a", 0, 0, 0], ["N", "1b", 0.5, 0.5, 0.5], ["N", "3d", 0.5, 0, 0]], "relaxed_in": "r²SCAN", "starting_structure": "an ordered model of a disordered alloy, made by putting other elements into a structure from the Materials Project or the Crystallography Open Database and relaxing it with the learned potential PET-OMat"}, "values": {"heat_of_solution_from_its_element_eV": null, "heat_of_solution_at_saturation_eV": null, "change_of_volume_Å3_per_solute_atom": null}, "ground_state": {"method": "r²SCAN", "program": "dft", "energy_above_hull_meV_per_atom": 42, "magnetic_order": "antiferromagnetic"}, "notes_on_the_results": {"notes": ["With the Ca on N2, which might be the cheapest site, the cell gave no energy. The calculation didn't finish. With the Ca on Ti, a check fails. It changes the moments of atoms over 5.5 Å away by up to 0.6 μB, so the supercell has left the crystal's magnetic state. With the Ca on Hf, a check fails. It changes the moments of atoms over 5.5 Å away by up to 0.5 μB, so the supercell has left the crystal's magnetic state. So the numbers below are only as calculated, and none counts as a value.", "Its heat of solution on Ti is −1.91 eV, counted from fcc Ca (space group Fm-3m), so dissolving it gives off heat. That is for the growth of the host that favours the solute most, with a chemical potential, counted from the element at 0 K, of −2.13 eV for Ti, in equilibrium with solid TiN from the Materials Project and solid Hf₁₁N₁₂ from OQMD. It would be −1.33 eV on Hf, −1.32 eV on Hf, 11.92 eV on N2 and 14.68 eV on N1, in the growth that favours each. So those differences aren't site preferences. In a growth in which the host is poorest in Ti, the Ca prefers the site of Ti to that of Hf by 0.58 eV. In a growth in which the host is poorest in Hf, the Ca prefers the site of Ti to that of Hf by 0.58 eV. In a growth in which the host is poorest in N, the Ca prefers the site of Ti to that of Hf by 0.58 eV. At saturation the heat on Ti is −0.17 eV, with chemical potentials, counted from the elements at 0 K, of −0.58 eV for Ca and −0.97 eV for Ti, in equilibrium with solid HfN from OQMD and solid CaHf₂N₃ from our own calculations. That heat depends on how stable solid HfN and solid CaHf₂N₃ really are, for which only a predicted structure was used. With little or no cost even then, it may dissolve far beyond the dilute limit, or form a compound that isn't listed. The host lies 42 meV per atom above its competing phases, which set the chemical potentials. Its own atoms' are on average that much higher, and one element's may be several times that, which would shift the heats.", "Relaxing moves the nearest atoms: 6 N by 0.11 Å outwards on average. By the cell's stress and the host's bulk modulus, each atom of Ca would swell the crystal by 5.5 Å³, or 50% of a mean atom's volume. For the fixed cell's strain, 0.02 eV has been taken off its energy there. The Ca has next to no moment.", "With the Ca on N2, a check fails. It changes the moments of atoms over 5.5 Å away by up to 0.5 μB, so the supercell has left the crystal's magnetic state. That bears on no value, but does on any figure above for that site or pair.", "The remaining notes are on the crystal's structure and ground state.", "Only some starts reach its moments, and DFT often gives such a metal moments that the real one lacks, so this one's may not be real.", "Relaxing the crystal in its magnetic order failed or led to another order, so its structure is not its own minimum."]}, "run_times": {"this_property": ["Choice of a supercell: 2 s on 16 vCPUs (AMD EPYC).", "r²SCAN single point, 3 runs (16 atoms, 864 k-points, spin-polarised): 64 s to 2.6 min each on 16 vCPUs, summing to 4.8 min.", "r²SCAN single point, 6 runs (96 atoms, 144 k-points, spin-polarised): 8.0 to 50 min each on 32 vCPUs, summing to 2.4 h.", "r²SCAN relaxation in a fixed cell, with its SCF unconverged, 3 runs (96 atoms, 18 k-points, spin-polarised): 90 min to 4.0 h each on 16 vCPUs, summing to 7.6 h.", "r²SCAN relaxation in a fixed cell (96 atoms, 18 k-points, spin-polarised, 5 steps): 3.3 h on 32 vCPUs (Intel Xeon).", "r²SCAN relaxation in a fixed cell, 2 runs (96 atoms, 18 k-points, spin-polarised): 57 min (6 steps) and 86 min (4 steps) on 16 vCPUs (AMD EPYC).", "r²SCAN relaxation in a fixed cell, 8 runs (96 atoms, 18 k-points, spin-polarised): from 2.8 min (4 steps) to 50 min (27 steps) on 16 vCPUs, summing to 1.7 h.", "r²SCAN relaxation in a fixed cell, out of memory (96 atoms, 18 k-points, spin-polarised): 6 s on 32 vCPUs (AMD EPYC).", "Together these used 370 vCPU-hours.", "Its runs, timed or not, include those on the perfect crystal, but not any shared ones behind its elements' energies and its competing phases."]}}